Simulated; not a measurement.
{"formula": "YInSn", "space_group": "Cmcm", "property": "Bader charges", "method": {"name": "r²SCAN, with Bader's analysis of the density", "program": "our DFT code", "known_error": "In our tests on over 100 crystals, our DFT code's and VASP's mean charges of an element differed by 0.01 e in the median, and by about 0.3 e at most, in perchlorates, where our DFT code's match a calculation with all the electrons."}, "notes": ["A Bader charge is not an oxidation state: in a salt it's usually smaller, and in an alloy it also counts how the atoms share the space.", "Our own script averages the atoms' charges, and gives any maximum of the density on a bond between two like atoms of a non-metal or metalloid to those atoms.", "Electrons between the atoms, as in an electride, count as an atom's unless the density has a maximum there.", "The values leave out spin–orbit coupling."], "values": {"mean_charges_e": {"Y": 1.51, "In": -0.37, "Sn": -1.13}, "mean_basin_volumes_Å3": {"Y": 17.4, "In": 28.1, "Sn": 32.7}}, "structure": {"cell": {"a": 4.482, "b": 16.129, "c": 4.327}, "sites": [["Y", "4c", 0, 0.0918, 0.25], ["In", "4c", 0, 0.7436, 0.25], ["Sn", "4c", 0, 0.4307, 0.25]], "relaxed_in": "r²SCAN", "starting_structure": "a calculated one from the Alexandria database"}, "ground_state": {"method": "r²SCAN", "program": "our DFT code", "energy_above_hull_meV_per_atom": 44, "magnetic_order": "none"}, "run_times": {"this_property": ["Our DFT code, r²SCAN single point with Bader charges (6 atoms, 576 k-points): 24 s on 4 vCPUs (AMD EPYC)."]}}